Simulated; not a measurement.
{"formula": "CsPbRuBr6", "space_group": "C2", "property": "orbital make-up of the electronic states", "method": {"name": "r²SCAN+rVV10, with Löwdin's projections of the states", "program": "our DFT code", "known_error": "In our tests on 61 crystals, our DFT code and VASP agreed within 0.05 eV on a centre and 1 point on a share nine times in ten, but another choice of orbitals often changes a share by 10 to 60% of itself, and typically moves a centre by 0.1 eV, or by 0.3 for an early metal's d and 0.7 for a metal's p."}, "notes": ["Our DFT code projects the states on free atoms' orbitals, made orthogonal by Löwdin's method, and our own script averages over energy, so counts and shares are approximate.", "A shell's centre is the mean energy of the middle 80% of its filled states, over all its element's atoms, and its marks are the means around their 10% and 90% points. Its count includes its share of the bonds, so a formally empty shell has one too.", "Energies are from the valence-band top, and states are counted down to −12 eV, or −17 for Cs 5p, Pb 6s, Pb 6p and Br 4p. A shell may have gaps between its marks, so its centre is a mean and needn't be a level. Weight in a distant band can pull a mark far out, and the centre too.", "The shares of the highest filled and the lowest empty state are means over any states that are degenerate with them. Those within 0.3 eV can differ, since a flatter band nearby can outweigh that state.", "The rest of the states lies in shells that aren't named, such as most elements' outer s, or in no orbital, as between the atoms. Most metals' empty p shells aren't projected on, so their neighbours' counts and shares take in part of that weight.", "The empty d shell of Cs isn't projected on, so the other atoms' shares take in part of that weight.", "These states are calculated without spin–orbit coupling, which would split Br 4p, Cs 5p and Pb 6p.", "The remaining notes are on the crystal's structure and ground state.", "Without a U, the gap in r²SCAN+rVV10 of a compound with moments on an open d shell can be several times too narrow.", "The magnetic orders were compared without spin–orbit coupling, which is strong on Ru, and can change which is lowest.", "r²SCAN+rVV10 can choose the wrong magnetic order, or give one to a crystal that really has none."], "caution": "The crystal's structure or ground state is in some doubt; see the notes after the results.", "structure": {"cell": {"a": 16.739, "b": 11.166, "c": 7.573, "beta": 114.75}, "sites": [["Cs", "2a", 0, 0, 0], ["Cs", "2b", 0, 0.4486, 0.5], ["Pb", "4c", 0.2473, 0.6728, 0.1661], ["Ru", "4c", 0.2207, 0.3074, 0.2794], ["Br", "4c", 0.1082, 0.2624, 0.9339], ["Br", "4c", 0.1257, 0.1949, 0.4166], ["Br", "4c", 0.133, 0.4943, 0.2473], ["Br", "4c", 0.1732, 0.849, 0.3821], ["Br", "4c", 0.1812, 0.9215, 0.8437], ["Br", "4c", 0.2002, 0.6205, 0.7315]], "relaxed_in": "r²SCAN+rVV10", "starting_structure": "a calculated one from the Alexandria database"}, "values": {"filled_shells": {"Cs 5p": {"electrons_per_atom": 6.0, "centre_eV": -8.06, "lower_mark_eV": -8.2, "upper_mark_eV": -7.8}, "Pb 6s": {"electrons_per_atom": 2.0, "centre_eV": -7.45, "lower_mark_eV": -8.4, "upper_mark_eV": -2.0}, "Pb 6p": {"electrons_per_atom": 1.4, "centre_eV": null, "lower_mark_eV": null, "upper_mark_eV": -1.6}, "Ru 4d": {"electrons_per_atom": 6.8, "centre_eV": -2.26, "lower_mark_eV": -4.5, "upper_mark_eV": -0.2}, "Br 4p": {"electrons_per_atom": 5.4, "centre_eV": -2.84, "lower_mark_eV": -4.5, "upper_mark_eV": -1.4}}, "shares_within_0.3_eV_of_the_valence_band_top_percent": {"Ru 4d": 65, "Br 4p": 30, "Pb 6s": 2, "Pb 6p": 1, "the rest": 1}, "shares_within_0.3_eV_of_the_conduction_band_bottom_percent": {"Ru 4d": 74, "Br 4p": 22, "Pb 6p": 1, "the rest": 2}, "shares_of_the_highest_filled_state_percent": {"Ru 4d": 58, "Br 4p": 37, "Pb 6s": 4, "the rest": 1}, "shares_of_the_lowest_empty_state_percent": {"Ru 4d": 79, "Br 4p": 17, "Pb 6p": 2, "the rest": 2}, "other_spins_edge_below_the_valence_band_top_eV": 0.25, "other_spins_edge_above_the_conduction_band_bottom_eV": 1.01, "top_and_bottom_have_opposite_spins": false}, "ground_state": {"method": "r²SCAN+rVV10", "program": "our DFT code", "energy_above_hull_meV_per_atom": 74, "magnetic_order": "ferromagnetic", "kind_of_order_is_decided_in_this_method": false}, "notes_on_the_results": {"notes": ["Part of Pb 6p lies far down, among the s bands, which pull its lower mark down to −14.8 eV, and can pull its centre too, which comes out at −4.57 eV, so neither is given as a value.", "The highest energy at which Cs 5p holds most of the states is −7.88 eV, and the next band begins 2.90 eV above that.", "The remaining notes are on the crystal's structure and ground state.", "The crystal's relaxation began in space group P312 with 9 atoms in the primitive cell, and didn't keep that symmetry.", "The magnetic order is undecided, since an order that lay near or below parallel spins in rougher runs has no final run on this structure."]}, "run_times": {"this_property": ["Our DFT code, r²SCAN+rVV10 single point with density of states (36 atoms, 4×4×4 k-mesh, 7×7×7 k-mesh for the density of states, spin-polarised): 41 min on 16 vCPUs (Intel Xeon)."]}}